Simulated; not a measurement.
{"material": "amorphous SiO₂/largely crystalline HfO₂ with an oxide layer of 75% Pb and 25% Ce", "family": "dipole layers between amorphous silica and largely crystalline hafnia", "design": {"dopant": "Pb", "codopant": "Ce", "share": 25}, "added_cations_1e14_per_cm2": {"Ce": 1.81, "Pb": 5.44}, "method": "Learned potentials made this structure. NEP89 quenched the two films, and PET-MAD relaxed them, and then, with every mass set to 25 u, melted the middle of the stack at 5000 K, held it at 3200 K for 4.5 ps, cooled it to 1400 K in 9 ps and then to 100 K, and relaxed it. r²SCAN at 500 eV (PAW, Γ point, dipole correction) then relaxed it for up to 12 steps, towards 0.12 eV/Å. Atoms tagged 0 stayed where the potentials put them, and those tagged 2 moved as one body. The undoped stacks' and crystalline oxides' values were calculated beforehand in the DFT code, with the same PAW files. A threshold shift is the vacuum step of a blank, which is the same stack with a layer of HfO₂, less this stack's.", "check_against_measurements": "This method missed its check: for six elements, differences between mean shifts were 0.32 V off, where 0.25 was allowed and predicting no change gives 0.44. That supports a large change's direction, and not its size. The other quantities are unchecked. No measured shift was compared for Ce. No measured shift was compared for Pb.", "limits": "There is no silicon channel, gate metal or fixed charge, and the layer was put at the interface by hand. The potentials have no explicit long-range electrostatics. PET-MAD's energies favour large dipoles more than r²SCAN's do, so it probably exaggerates differences between layers. The slab's free faces can set its gap. The melt's height is fixed by an assumed volume for each oxide, which the added thickness mostly repeats.", "note": "This is one small glass. Its step scatters from glass to glass by 0.6 to 1.2 V, depending on the layer, so only the mean of many is a prediction. A state's shares are as the DFT code divides it among the atoms, and another division would give other shares.", "zero_of_the_shifts": "The blank only adds HfO₂ to HfO₂, which should shift nothing, yet its vacuum step lies 0.26 ± 0.05 V from that of the stack with no layer, for an unknown cause. So the zero of these shifts is unsure by about that much, and those from the blank were mostly more negative than the measured ones.", "threshold_shift_of_all_cells_V": {"mean": -0.707, "standard_error": 0.065, "cells": 122, "mean_from_the_stack_with_no_layer": -0.448}, "r2SCAN": {"vacuum_step_hafnia_less_silica_eV": -1.081, "slab_gap_eV": 1.381, "highest_filled_state_shares": {"O": 0.79, "Si": 0.02, "Hf": 0.01, "Pb": 0.16, "Ce": 0.02}, "lowest_empty_state_shares": {"O": 0.03, "Si": 0.0, "Hf": 0.0, "Pb": 0.0, "Ce": 0.96}, "threshold_shift_V": -0.302, "largest_force_left_eV_per_angstrom": 0.093, "dopants": {"Ce": {"effective_coordination_number": 4.21, "oxygen_bond_angstrom": 2.188, "share_of_its_oxygens_on_Si": 0.18, "share_of_its_oxygens_on_Hf": 0.82}, "Pb": {"effective_coordination_number": 3.53, "oxygen_bond_angstrom": 2.372, "share_of_its_oxygens_on_Si": 0.53, "share_of_its_oxygens_on_Hf": 0.41}}, "Si_O_Si_bridges": 42, "oxygens_on_one_Si": 12, "O_O_bonds": 0}, "structure_from_the_learned_potentials": {"cell_angstrom": [10.5, 10.5, 30.0], "elements": "O O O O O O O O Si O Si O O O Si O Si O O Si O Si O O Si Si Si O O O Si O O O Si O Si O O O Si O O O O O O O O Si Si Si Si O Si O O O O Si O O Si O Si O Si O O O Si Si Hf O O Hf Hf O O O O Hf O O O O O Hf O Hf O O O O Hf O O Hf O Hf O Hf O O O O O O Hf O O O O Hf Hf Hf O Hf O O Hf O O O Hf O Hf O O O Hf Hf O O Hf O Hf O O O Hf O Hf O Pb Ce O Pb Ce O Pb O O O O Pb O Pb O Pb O O", "tags": "001010101101101100101000000111100101010101101000101000101111001110101011212122221212212111121121211212122211222212112122112122122122112111121211111111111111111111", "positions_angstrom": [[5.346, 7.885, 5.651], [6.791, 5.822, 6.052], [4.591, 8.779, 12.635], [0.037, 2.566, 6.867], [5.7, 5.364, 11.878], [3.437, 4.273, 8.286], [10.463, 3.58, 12.108], [1.665, 0.792, 5.899], [3.649, 9.183, 11.397], [7.478, 3.826, 13.013], [1.586, 2.216, 6.661], [7.202, 4.948, 9.94], [8.593, 1.387, 10.456], [2.336, 8.826, 7.398], [7.677, 0.329, 9.699], [1.814, 3.518, 10.178], [7.77, 0.373, 6.5], [4.191, 5.452, 6.028], [4.839, 3.793, 13.87], [1.474, 7.513, 7.874], [5.56, 2.455, 11.84], [8.383, 5.905, 6.321], [7.542, 0.557, 8.096], [5.347, 9.317, 7.848], [9.937, 8.491, 6.111], [5.214, 8.133, 8.962], [2.143, 9.734, 6.037], [1.192, 5.846, 11.513], [3.758, 0.34, 11.341], [4.024, 8.647, 9.921], [8.699, 8.37, 11.233], [5.153, 6.782, 8.047], [8.458, 3.424, 8.187], [8.608, 2.872, 16.23], [2.932, 2.97, 9.101], [6.129, 0.401, 10.264], [5.375, 6.476, 6.45], [6.442, 9.391, 14.326], [8.534, 5.994, 7.947], [2.197, 8.482, 11.682], [9.028, 3.075, 6.689], [4.372, 0.501, 14.269], [9.932, 4.844, 9.858], [8.937, 9.77, 6.201], [10.257, 8.034, 11.081], [9.098, 7.178, 5.575], [3.725, 9.862, 5.596], [1.899, 6.135, 7.094], [8.195, 9.276, 9.992], [8.52, 4.809, 9.057], [4.83, 9.432, 14.131], [2.922, 4.879, 6.855], [5.168, 9.394, 6.219], [10.449, 7.977, 7.566], [7.918, 8.774, 14.096], [0.84, 8.941, 5.332], [6.177, 7.496, 10.122], [8.422, 9.19, 12.59], [8.809, 9.637, 15.136], [9.845, 2.596, 17.183], [6.382, 10.398, 5.786], [2.355, 1.893, 8.048], [1.224, 7.393, 10.959], [4.229, 2.292, 9.723], [5.876, 3.888, 12.656], [8.192, 1.866, 5.992], [4.953, 1.353, 10.8], [2.261, 3.598, 6.064], [1.672, 7.241, 9.425], [8.988, 4.465, 5.837], [0.618, 4.397, 10.895], [6.685, 6.164, 10.869], [3.954, 2.471, 24.242], [6.731, 7.868, 17.343], [2.665, 4.224, 24.612], [5.622, 7.696, 19.2], [1.288, 4.222, 23.143], [0.166, 9.473, 22.846], [7.946, 5.966, 22.652], [7.94, 9.468, 22.651], [1.633, 2.513, 19.069], [3.95, 9.471, 24.243], [9.576, 5.87, 18.991], [5.419, 5.972, 22.845], [5.104, 7.721, 24.664], [1.618, 5.925, 18.916], [2.692, 9.471, 22.66], [5.551, 4.234, 19.243], [5.145, 4.1, 17.19], [0.313, 4.294, 19.385], [6.787, 2.512, 19.056], [7.91, 7.72, 24.604], [6.83, 0.781, 21.008], [4.085, 8.647, 15.315], [1.287, 7.724, 23.144], [6.913, 5.836, 19.008], [2.659, 0.721, 24.614], [2.951, 9.407, 20.482], [9.347, 4.204, 20.852], [3.956, 5.971, 24.24], [9.382, 0.836, 20.707], [6.539, 4.222, 23.138], [4.227, 2.418, 18.873], [10.351, 7.724, 24.668], [5.106, 4.221, 24.665], [2.662, 7.724, 24.616], [1.564, 4.267, 21.011], [4.061, 4.213, 20.661], [9.199, 9.471, 24.235], [2.696, 5.975, 22.659], [0.168, 2.473, 22.846], [5.415, 9.473, 22.848], [4.094, 0.664, 20.692], [9.201, 2.472, 24.236], [5.59, 0.752, 19.229], [0.359, 0.702, 19.242], [5.102, 0.722, 24.667], [2.986, 2.409, 20.574], [7.909, 0.724, 24.6], [10.349, 0.722, 24.664], [0.156, 7.725, 19.078], [4.384, 9.391, 18.856], [7.912, 4.224, 24.613], [1.553, 7.698, 20.921], [6.532, 0.723, 23.135], [7.943, 2.48, 22.652], [8.272, 9.557, 20.629], [0.171, 5.974, 22.851], [10.353, 4.22, 24.666], [1.58, 0.71, 20.969], [1.286, 0.722, 23.142], [9.2, 5.97, 24.238], [7.991, 7.194, 14.4], [9.487, 2.66, 18.86], [6.535, 7.723, 23.134], [9.541, 9.612, 18.974], [2.956, 6.038, 20.497], [5.938, 0.546, 17.193], [6.804, 7.671, 20.933], [2.694, 2.469, 22.661], [8.208, 5.948, 20.568], [5.416, 2.473, 22.847], [8.155, 2.521, 20.553], [6.804, 4.226, 21.007], [8.97, 1.898, 12.534], [8.099, 9.504, 17.117], [8.058, 6.836, 11.518], [8.127, 6.099, 16.88], [2.97, 3.792, 17.289], [0.442, 3.837, 17.201], [3.569, 10.267, 16.674], [2.949, 2.564, 15.82], [4.374, 6.035, 18.924], [4.108, 7.739, 20.744], [9.624, 7.794, 17.292], [9.069, 5.414, 13.503], [10.432, 1.073, 17.224], [3.183, 2.269, 13.586], [9.332, 7.748, 20.635], [6.314, 2.468, 15.891], [6.928, 9.586, 19.175], [1.544, 9.469, 18.962]]}, "structure_after_r2SCAN": {"cell_angstrom": [10.5, 10.5, 30.0], "elements": "O O O O O O O O Si O Si O O O Si O Si O O Si O Si O O Si Si Si O O O Si O O O Si O Si O O O Si O O O O O O O O Si Si Si Si O Si O O O O Si O O Si O Si O Si O O O Si Si Hf O O Hf Hf O O O O Hf O O O O O Hf O Hf O O O O Hf O O Hf O Hf O Hf O O O O O O Hf O O O O Hf Hf Hf O Hf O O Hf O O O Hf O Hf O O O Hf Hf O O Hf O Hf O O O Hf O Hf O Pb Ce O Pb Ce O Pb O O O O Pb O Pb O Pb O O", "tags": "001010101101101100101000000111100101010101101000101000101111001110101011212122221212212111121121211212122211222212112122112122122122112111121211111111111111111111", "positions_angstrom": [[5.346, 7.885, 5.651], [6.791, 5.822, 6.052], [4.441, 8.803, 12.765], [0.037, 2.566, 6.867], [5.775, 5.431, 11.953], [3.437, 4.273, 8.286], [10.466, 3.664, 12.128], [1.665, 0.792, 5.899], [3.636, 9.224, 11.446], [7.585, 3.856, 13.002], [1.586, 2.216, 6.661], [7.292, 5.02, 10.041], [8.587, 1.518, 10.423], [2.336, 8.826, 7.398], [7.673, 0.416, 9.723], [1.805, 3.518, 10.173], [7.77, 0.373, 6.5], [4.191, 5.452, 6.028], [5.057, 3.864, 14.014], [1.474, 7.513, 7.874], [5.535, 2.551, 11.888], [8.383, 5.905, 6.321], [7.542, 0.557, 8.096], [5.347, 9.317, 7.848], [9.937, 8.491, 6.111], [5.214, 8.133, 8.962], [2.143, 9.734, 6.037], [1.221, 5.871, 11.494], [3.784, 0.382, 11.413], [4.083, 8.689, 9.979], [8.817, 8.452, 11.308], [5.153, 6.782, 8.047], [8.458, 3.424, 8.187], [9.078, 3.53, 16.352], [2.932, 2.97, 9.101], [6.134, 0.508, 10.287], [5.375, 6.476, 6.45], [6.687, 9.271, 13.788], [8.534, 5.994, 7.947], [2.158, 8.529, 11.635], [9.028, 3.075, 6.689], [4.786, 0.57, 14.311], [9.96, 4.849, 9.822], [8.937, 9.77, 6.201], [10.262, 7.976, 10.809], [9.098, 7.178, 5.575], [3.725, 9.862, 5.596], [1.899, 6.135, 7.094], [8.17, 9.398, 10.168], [8.52, 4.809, 9.057], [5.115, 9.468, 14.114], [2.922, 4.879, 6.855], [5.168, 9.394, 6.219], [10.449, 7.977, 7.566], [8.218, 8.951, 14.157], [0.84, 8.941, 5.332], [6.22, 7.51, 10.095], [8.999, 9.222, 12.718], [8.729, 10.064, 15.22], [10.256, 3.248, 17.394], [6.382, 10.398, 5.786], [2.355, 1.893, 8.048], [1.253, 7.399, 10.892], [4.216, 2.314, 9.757], [5.978, 3.948, 12.705], [8.192, 1.866, 5.992], [4.948, 1.419, 10.858], [2.261, 3.598, 6.064], [1.792, 7.211, 9.395], [8.988, 4.465, 5.837], [0.632, 4.427, 10.879], [6.751, 6.254, 10.943], [4.424, 3.097, 24.492], [7.167, 8.484, 17.581], [3.135, 4.85, 24.862], [6.093, 8.3, 19.473], [1.759, 4.849, 23.392], [0.637, 10.1, 23.096], [8.416, 6.592, 22.901], [8.411, 10.094, 22.901], [2.031, 3.111, 19.316], [4.421, 10.097, 24.493], [10.027, 6.508, 19.245], [5.89, 6.598, 23.094], [5.575, 8.347, 24.913], [2.051, 6.564, 19.197], [3.163, 10.098, 22.909], [5.983, 4.876, 19.466], [5.507, 4.653, 17.414], [0.764, 4.925, 19.628], [7.184, 3.121, 19.29], [8.381, 8.346, 24.854], [7.293, 1.4, 21.244], [4.656, 8.783, 15.486], [1.758, 8.35, 23.394], [7.349, 6.452, 19.274], [3.13, 1.348, 24.864], [3.422, 10.024, 20.74], [9.814, 4.821, 21.102], [4.427, 6.597, 24.49], [9.838, 1.5, 20.882], [7.01, 4.849, 23.387], [4.607, 2.953, 19.086], [10.822, 8.35, 24.917], [5.577, 4.848, 24.914], [3.133, 8.35, 24.865], [2.022, 4.87, 21.247], [4.505, 4.802, 20.862], [9.67, 10.097, 24.485], [3.167, 6.601, 22.908], [0.639, 3.1, 23.096], [5.886, 10.1, 23.097], [4.565, 1.279, 20.964], [9.671, 3.099, 24.486], [6.035, 1.345, 19.482], [0.829, 1.276, 19.468], [5.573, 1.349, 24.916], [3.416, 3.008, 20.824], [8.38, 1.35, 24.85], [10.82, 1.348, 24.914], [0.616, 8.324, 19.354], [4.866, 9.998, 19.127], [8.382, 4.851, 24.863], [2.011, 8.337, 21.16], [7.003, 1.349, 23.384], [8.413, 3.106, 22.902], [8.737, 10.186, 20.873], [0.642, 6.6, 23.101], [10.824, 4.847, 24.916], [2.034, 1.322, 21.212], [1.756, 1.349, 23.392], [9.671, 6.596, 24.488], [8.489, 7.44, 14.664], [9.839, 3.42, 19.022], [7.005, 8.349, 23.384], [10.022, 10.193, 19.238], [3.412, 6.653, 20.745], [6.416, 1.11, 17.402], [7.276, 8.309, 21.181], [3.165, 3.095, 22.91], [8.665, 6.562, 20.819], [5.887, 3.1, 23.096], [8.586, 3.164, 20.778], [7.251, 4.846, 21.241], [9.03, 1.917, 12.507], [8.56, 10.101, 17.348], [8.04, 6.999, 11.676], [8.588, 6.719, 17.047], [3.395, 4.096, 17.451], [0.952, 4.403, 17.385], [4.2, 10.529, 16.769], [3.457, 2.695, 16.112], [4.834, 6.672, 19.196], [4.57, 8.357, 21.015], [10.063, 8.435, 17.505], [9.199, 5.417, 13.598], [10.776, 1.695, 17.481], [3.455, 2.297, 13.859], [9.793, 8.363, 20.903], [6.735, 3.041, 16.138], [7.411, 10.214, 19.404], [2.029, 10.095, 19.197]]}, "run_times": ["melt and quench of 2 cells with the learned potential PET-MAD, 64 runs (162 atoms): 2,190 to 7,304 s each on 4 vCPUs (AMD EPYC, Intel Xeon).", "r²SCAN relaxation, 128 runs (162 atoms): 320 to 14,587 s each on 16 vCPUs (AMD EPYC, Intel Xeon).", "HSE06 single point, 3 runs (162 atoms): 591 to 923 s each on 16 vCPUs (AMD EPYC)."]}